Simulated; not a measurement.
{"formula": "Tb2Mn3Si5", "space_group": "P4/mnc", "property": "orbital make-up of the electronic states", "method": {"name": "r²SCAN, with Löwdin's projections of the states", "program": "our DFT code", "known_error": "In our tests on 61 crystals, our DFT code and VASP agreed within 0.05 eV on a centre and 1 point on a share nine times in ten, but another choice of orbitals often changes a share by 10 to 60% of itself, and typically moves a centre by 0.1 eV, or by 0.3 for an early metal's d and 0.7 for a metal's p."}, "notes": ["Our DFT code projects the states on free atoms' orbitals, made orthogonal by Löwdin's method, and our own script averages over energy, so counts and shares are approximate.", "A shell's centre is the mean energy of the middle 80% of its filled states, over all its element's atoms, and its marks are the means around their 10% and 90% points. Its count includes its share of the bonds, so a formally empty shell has one too.", "Energies are from the Fermi level, and states are counted down to −12 eV, or −17 for Tb 5d and Si 3p. A shell may have gaps between its marks, so its centre is a mean and needn't be a level. Weight in a distant band can pull a mark far out, and the centre too.", "Densities of states are of both spins, and are converged to about 5%, except beside narrow peaks and in dips. Those at the Fermi level are averaged over about 0.1 eV, so beside a steep edge they take in its tail.", "The rest of the states lies in shells that aren't named, such as most elements' outer s, or in no orbital, as between the atoms. Most metals' empty p shells aren't projected on, so their neighbours' counts and shares take in part of that weight.", "The d shell of Tb is wide enough to take in part of the neighbours' states, so its weight in the filled states and at the Fermi level can be too high.", "The remaining notes are on the crystal's structure and ground state.", "Tb is calculated as trivalent, with its 4f electrons held in the core, so their moment and levels are left out. Its PAW file is pslibrary's, regenerated with an added f projector that was set by agreement with VASP.", "A non-collinear magnetic order, of which none was calculated, may be lower.", "r²SCAN can give a metal moments that are too large, or that the real one lacks, and can choose the wrong order."], "caution": "The crystal's structure or ground state is in some doubt; see the notes after the results.", "structure": {"cell": {"a": 10.639, "c": 5.511}, "sites": [["Tb", "8h", 0.0743, 0.2402, 0], ["Mn", "4d", 0, 0.5, 0.25], ["Mn", "8h", 0.3611, 0.6178, 0], ["Si", "4e", 0, 0, 0.228], ["Si", "8g", 0.1751, 0.6751, 0.25], ["Si", "8h", 0.1821, 0.4802, 0]], "relaxed_in": "r²SCAN", "starting_structure": "a calculated one from the Materials Project"}, "values": {"filled_shells": {"Tb 5d": {"electrons_per_atom": 2.5, "centre_eV": -3.09, "lower_mark_eV": -8.0, "upper_mark_eV": -0.6}, "Mn 3d": {"electrons_per_atom": 5.9, "centre_eV": -2.39, "lower_mark_eV": -4.6, "upper_mark_eV": -0.8}, "Si 3p": {"electrons_per_atom": 2.9, "centre_eV": -3.91, "lower_mark_eV": -8.0, "upper_mark_eV": -1.4}}, "states_at_the_fermi_level_per_eV_per_atom": 0.39, "mean_states_per_eV_per_atom_in_ranges_from_the_fermi_level": {"−1.5 to 0 eV": 0.55, "−0.3 to 0 eV": 0.38, "0 to 0.3 eV": 0.48, "0 to 1.5 eV": 0.55}, "shares_at_the_fermi_level_percent": {"Mn 3d": 54, "Tb 5d": 20, "Si 3p": 18, "the rest": 9}, "states_at_the_fermi_level_per_eV_per_atom_of_its_element": {"Tb 5d": 0.38, "Mn 3d": 0.69, "Si 3p": 0.14}}, "ground_state": {"method": "r²SCAN", "program": "our DFT code", "energy_above_hull_meV_per_atom": 2, "magnetic_order_without_4f_moments": "ferrimagnetic", "kind_of_order_is_decided_in_this_method": false}, "notes_on_the_results": {"notes": ["Within 1.5 eV of the Fermi level the density of states, per eV and atom and averaged over about 0.1 eV, is highest (0.85) at −1.40 eV. Within 1.5 eV of the Fermi level it is lowest (0.36) at −0.30 eV.", "The remaining notes are on the crystal's structure and ground state.", "Learned potentials relaxed some other structures of this formula and put them higher, and DFT didn't calculate them, so one may still be lower.", "The magnetic order is undecided, since the lowest states are too close to rank with confidence.", "In its magnetic order, a distortion shifts atoms by up to 0.07 Å, which is averaged out in the structure that is given."]}, "run_times": {"this_property": ["Our DFT code, r²SCAN single point with density of states (40 atoms, 112 k-points, 588-point k-mesh for the density of states, spin-polarised): 7.3 min on 16 vCPUs (AMD EPYC)."]}}